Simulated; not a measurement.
{"formula": "CsAuI2Br", "space_group": "I4/mmm", "property": "orbital make-up of the electronic states", "method": {"name": "r²SCAN+rVV10, with Löwdin's projections of the states", "program": "our DFT code", "known_error": "In our tests on 61 crystals, our DFT code and VASP agreed within 0.05 eV on a centre and 1 point on a share nine times in ten, but another choice of orbitals often changes a share by 10 to 60% of itself, and typically moves a centre by 0.1 eV, or by 0.3 for an early metal's d and 0.7 for a metal's p."}, "notes": ["Our DFT code projects the states on free atoms' orbitals, made orthogonal by Löwdin's method, and our own script averages over energy, so counts and shares are approximate.", "A shell's centre is the mean energy of the middle 80% of its filled states, over all its element's atoms, and its marks are the means around their 10% and 90% points. Its count includes its share of the bonds, so a formally empty shell has one too.", "Energies are from the valence-band top, and states are counted down to −12 eV, or −17 for Cs 5p, I 5p and Br 4p. A shell may have gaps between its marks, so its centre is a mean and needn't be a level. Weight in a distant band can pull a mark far out, and the centre too.", "The shares of the highest filled and the lowest empty state are means over any states that are degenerate with them. Those within 0.3 eV can differ, since a flatter band nearby can outweigh that state.", "The rest of the states lies in shells that aren't named, such as most elements' outer s, or in no orbital, as between the atoms. Most metals' empty p shells aren't projected on, so their neighbours' counts and shares take in part of that weight.", "The empty d shell of Cs isn't projected on, so the other atoms' shares take in part of that weight.", "These states are calculated without spin–orbit coupling, which would split Au 5d, Br 4p, Cs 5p and I 5p."], "caution": "The crystal's structure or ground state is in some doubt; see the notes after the results.", "values": {"filled_shells": {"Cs 5p": {"electrons_per_atom": 6.0, "centre_eV": -7.77, "lower_mark_eV": -7.8, "upper_mark_eV": -7.7}, "Au 5d": {"electrons_per_atom": 9.5, "centre_eV": -3.67, "lower_mark_eV": -5.2, "upper_mark_eV": -1.5}, "I 5p": {"electrons_per_atom": 5.3, "centre_eV": -1.95, "lower_mark_eV": -4.7, "upper_mark_eV": -0.8}, "Br 4p": {"electrons_per_atom": 5.5, "centre_eV": -2.25, "lower_mark_eV": -4.7, "upper_mark_eV": -1.0}}, "shares_within_0.3_eV_of_the_valence_band_top_percent": {"I 5p": 44, "Au 5d": 24, "Br 4p": 16, "the rest": 15}, "shares_within_0.3_eV_of_the_conduction_band_bottom_percent": {"I 5p": 64, "Au 5d": 24, "Br 4p": 7, "the rest": 6}, "shares_of_the_highest_filled_state_percent": {"I 5p": 37, "Au 5d": 27, "Br 4p": 19, "the rest": 17}, "shares_of_the_lowest_empty_state_percent": {"I 5p": 69, "Au 5d": 22, "Br 4p": 4, "the rest": 5}}, "structure": {"cell": {"a": 8.154, "c": 11.45}, "sites": [["Cs", "4d", 0, 0.5, 0.25], ["Au", "2a", 0, 0, 0], ["Au", "2b", 0, 0, 0.5], ["I", "8h", 0.2324, 0.2324, 0], ["Br", "4e", 0, 0, 0.2854]], "relaxed_in": "r²SCAN+rVV10", "starting_structure": "a calculated one, made by putting other elements into a structure from the Materials Project or the Crystallography Open Database and relaxing it with the learned potential PET-OMat"}, "ground_state": {"method": "r²SCAN+rVV10", "program": "our DFT code", "energy_above_hull_meV_per_atom": 0, "magnetic_order": "none"}, "notes_on_the_results": {"notes": ["The highest energy at which Cs 5p holds most of the states is −7.72 eV, and the next band begins 1.70 eV above that.", "The remaining notes are on the crystal's structure and ground state.", "In our tests on compounds of Rh, Ir, Pd, Pt or Au with oxygen or a halogen, so narrow a gap in r²SCAN+rVV10 was typically 45 to 65% narrower than HSE06's, which may itself be too wide."]}, "run_times": {"this_property": ["Our DFT code, r²SCAN+rVV10 single point with density of states (10 atoms, 5×5×5 k-mesh, 10×10×10 k-mesh for the density of states): 38 s on 16 vCPUs (Intel Xeon)."]}}